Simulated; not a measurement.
{"material": "amorphous Sb₂₇Ge₇Te₆₆", "nominal_atomic_percent": {"Ge": 7.0, "Sb": 27.0, "Te": 66.0}, "how_its_cells_were_made": "A learned potential (a NEP) cooled 6 melts of about 100 atoms (starting temperature 1200 K) at 0.7 to 2.1 K/ps, under 0.3 GPa, and another, PET-MAD, annealed them. VASP, in r²SCAN+rVV10 without spin, then relaxed each glass's atoms and volume at 0 K. The melts were cooled under a load, which was chosen to bring six trial glasses near their measured densities. So fast a quench leaves more disorder than a real glass has, and the composition may really crystallise or unmix.", "cells": 6, "density": {"method": "The volume that VASP's r²SCAN+rVV10 gave after the learned potential's quench.", "known_error": "It was about 4% under the measured density in 32 chalcogenide glasses and films.", "g_per_cm3": 5.78}, "thermal_conductivity": {"method": "Calculated by the harmonic theory of Allen and Feldman, in r²SCAN+rVV10 without spin, by our plane-wave PAW DFT code. That relaxed each cell's atoms again at its volume, to 0.003 eV/Å, and found its force constants by perturbation theory, at 300 eV and Γ. They were interpolated to 4×4×4 wavevectors, with the long-ranged forces of the Born charges. Those forces are left out in cells 2, 3, 4 and 6, and the levels there are smeared by 0.05 eV. A mode's diffusivity sums its couplings to the others by the heat flux, and we gave that sum's delta function a Gaussian's standard deviation of 0.25 to 0.27 meV, which is four spacings of the lower half of the modes. The modes have Bose–Einstein statistics, and the structure is frozen at every temperature. Anharmonicity, the long free paths of sound waves, any electrons' heat and a film's interfaces are left out.", "known_error": "It usually reads low, and it failed its check on changes. For about 35 chalcogenide glasses and films at room temperature, it gave a median of about 0.75 of the measured value, and 0.6 to 1.15 for eight in ten. Most bulk selenides read about 0.7, as did Ge₂Sb₂Te₅, the best-measured film, while one laboratory's films and two Te-rich glasses mostly read high. It followed the changes among bulk Ge–Ga–Se glasses, but among like tellurides it did worse than assuming none. Other temperatures are unchecked, and many such glasses soften or crystallise below 600 K.", "numerical_tests": "In tests on about ten chalcogenide cells, another k-point moved the value at 300 K by up to 4%, and the recommended 500 eV by about 1% at most. Leaving out the Born charges' forces lowered it by 2 to 6%. VASP's force constants, with our own sum, gave 7% more in one cell. Twice the atoms moved GeSe₂'s by −1 ± 3%.", "cautions": ["Some of these results are doubtful; see the notes after them."], "at_300_k_w_per_m_k": 0.154, "its_standard_error_over_the_cells": 0.002, "by_cell_at_300_k_w_per_m_k": {"1": 0.152, "2": 0.149, "3": 0.155, "4": 0.159, "5": 0.157, "6": 0.152}, "thermal_diffusivity_at_300_k_mm2_per_s": 0.133, "by_temperature_w_per_m_k": {"100 K": 0.145, "150 K": 0.15, "200 K": 0.152, "250 K": 0.154, "300 K": 0.154, "400 K": 0.155, "500 K": 0.155, "600 K": 0.155}, "notes_on_the_results": {"cautions": ["In cells 1 and 6, some interpolated modes away from Γ are imaginary, and are left out.", "Cell 2: Its response to a field was very uneven, or off by over 10% by the program's estimate, so it was run again without the field."]}}, "minimum_thermal_conductivity": {"method": "Cahill and Pohl's formula, for comparison, with the speeds of sound from Voigt's averages of VASP's r²SCAN+rVV10 elastic constants. For those a learned potential proposed how the ions follow a strain.", "known_error": "It reads high. For about 35 chalcogenides, the value at 300 K was a median 1.3 times the measured one, and 1.1 to 2.1 for eight in ten. Such cells' Young's moduli average about 14% under the measured ones, so the speeds are probably a little low.", "longitudinal_and_transverse_speeds_km_per_s": [2.18, 1.14], "at_300_k_w_per_m_k": 0.23, "at_high_temperature_w_per_m_k": 0.23}, "thermodynamics": {"method": "Our harmonic sums over the same r²SCAN+rVV10 modes of our DFT code, at constant volume.", "known_error": "They weren't checked against measurements. They leave out anharmonicity, expansion, the glass transition and the configurational entropy.", "heat_capacity_j_per_g_k": {"100 K": 0.172, "150 K": 0.188, "200 K": 0.195, "250 K": 0.198, "300 K": 0.2, "400 K": 0.202, "500 K": 0.203, "600 K": 0.203}, "vibrational_entropy_at_300_k_j_per_k_and_mole_of_atoms": 50.2, "zero_point_energy_mev_per_atom": 17.2}, "vibrations": {"method": "Our sums over the same harmonic r²SCAN+rVV10 modes and Allen–Feldman diffusivities of our DFT code, with the cells pooled. A participation ratio is 1 where all atoms share a mode's energy equally.", "known_error": "They weren't checked against measurements. In four cells of various glasses, VASP's wavenumbers agreed within about 5 cm⁻¹ (root mean square). So small a cell describes the lowest band poorly, and overstates a localised mode's participation ratio.", "columns": ["per cent of the modes", "their mean diffusivity in mm²/s", "per cent of the conductivity at 300 K", "their mean participation ratio at Γ", "per cent of the infrared intensity at Γ, by the Born charges of cells 1 and 5"], "by_wavenumber_per_cm": {"0 to 20": [3.7, 0.478, 13.6, 0.43, 1.2], "20 to 40": [13.0, 0.273, 27.1, 0.5, 6.1], "40 to 60": [17.2, 0.184, 24.1, 0.5, 9.1], "60 to 80": [16.0, 0.135, 16.3, 0.44, 12.1], "80 to 100": [9.9, 0.082, 6.1, 0.28, 14.9], "100 to 120": [7.5, 0.066, 3.7, 0.18, 19.8], "120 to 140": [9.2, 0.059, 4.0, 0.23, 17.1], "140 to 160": [11.1, 0.045, 3.7, 0.23, 11.2], "160 to 180": [8.1, 0.022, 1.3, 0.14, 4.9], "180 to 200": [1.7, 0.003, 0.0, 0.03, 1.2], "200 to 220": [1.7, 0.001, 0.0, 0.02, 1.8], "220 to 240": [0.9, 0.001, 0.0, 0.02, 0.7], "240 to 260": [0.1, 0.0, 0.0, 0.02, 0.0]}}, "notes_on_the_results": {"remarks": ["4 of the 6 melts showed Bragg peaks at first, and ended amorphous only when cooled again, faster."]}, "run_times": ["r²SCAN+rVV10 relaxation, perturbation theory with a field and Allen–Feldman sums in our DFT code, 3 runs (97 to 103 atoms): 3,044 to 3,504 s each on 16 vCPUs (AMD EPYC).", "r²SCAN+rVV10 relaxation, perturbation theory and Allen–Feldman sums in our DFT code, 4 runs (97 to 103 atoms): 2,732 to 3,950 s each on 16 vCPUs (AMD EPYC)."]}